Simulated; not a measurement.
{"formula": "Mg3Ru2PdSn3", "space_group": "P-62m", "property": "optical response and colour of a metal", "method": {"name": "r²SCAN", "program": "dft", "known_error": "In our tests on 21 metals, its reflectance near 633 nm missed the measured one by 4 percentage points in the median, but by 19 to 28 in copper, TiN and AuAl₂, and in an earlier test by 38 in VN."}, "notes": ["The spectrum is that of independent particles, without local fields or spin–orbit coupling. The free electrons' damping isn't calculated, but taken as 0.1 eV. The transitions between bands are smeared by 0.1 eV, and their lifetimes, which would smooth peaks and dips, are left out.", "A reflectance is a flat surface's at normal incidence, and the colour is that of its mirror reflection in daylight. They and ε are means over polarisations. The film is free-standing and has that mean ε, and the sunlight is AM1.5G. The sphere is far smaller than the wavelength, and a value for a range is a mean over photon energy. The dip is the lowest clear local minimum from 390 to 750 nm, and its place is only rough.", "The lowest plasmon is taken as the first energy at which ε₁ rises through zero with an ε₂ under 2, or under 5 if that zero is sharp. The strongest peak of energy loss can lie far higher. Over 8 eV ε₁ often grazes zero, so the plasmon can be many eV wide, and another zero could have counted. Its energy hasn't been tested against measurement."], "structure": {"cell": {"a": 7.485, "c": 3.283}, "sites": [["Mg", "3f", 0.2749, 0, 0], ["Ru", "2c", "1/3", "2/3", 0], ["Pd", "1b", 0, 0, 0.5], ["Sn", "3g", 0.6168, 0, 0.5]], "relaxed_in": "r²SCAN", "starting_structure": "a calculated one from the Alexandria database"}, "values": {"unscreened_plasma_energy_of_free_electrons_eV": 3.58, "least_unscreened_plasma_energy_over_polarisations_eV": 3.27, "polarisation_of_plasmon_and_onset": "across c", "lowest_plasmon_eV": 16.25, "interband_onset_eV": null, "reflectance_percent": {"450 nm": 42, "550 nm": 41, "633 nm": 47, "650 nm": 48}, "permittivity_at_633_nm": {"ε1": 0.88, "ε2": 15}, "dip_in_reflectance": {"wavelength_nm": 480, "reflectance_percent": 40}, "interband_ε2": {"0.5 eV": 53, "0.75 eV": 65, "1 eV": 30, "1.25 eV": 18, "1.5 eV": 18, "2 eV": 14, "3 eV": 14, "5 eV": 11}, "colour_CIELAB": {"L*": 71, "a*": 4, "b*": 1, "C*": 4}, "sunlight_absorbed_by_an_opaque_piece_percent": 46, "daylight_through_a_10_nm_film_percent": 34, "width_of_hyperbolic_range_eV": 0.0, "absorption_of_a_small_sphere_in_water_um2_per_um3": {"400 to 700 nm": 15, "700 to 1350 nm": 6.8}, "mean_interband_ε2_from_800_to_2500_nm": 36}, "ground_state": {"method": "r²SCAN", "program": "dft", "energy_above_hull_meV_per_atom": 80, "magnetic_order": "none"}, "notes_on_the_results": {"notes": ["The free electrons' plasma energy is 3.58 eV (3.7 across c and 3.3 along c). The plasmon is given for light polarised across c, where the crystal conducts best. That polarisation's ε₁ first rises through zero at 1.89 eV, but with an ε₂ of 13 that is too damped to count as a plasmon. The lowest zero that is sharp, or has little loss, is the plasmon at 16.25 eV.", "Up to 8 eV, the mean ε₂ of the transitions between bands has a local peak of 16 at 3.4 eV. For light polarised across c, the ε₂ of the transitions between bands is already over 1 at 0.3 eV, the lowest energy that is looked at, so no onset is given. A clear window, in which it stays under 1 just above the plasmon, is looked for only where the plasmon lies under 5 eV.", "At 633 nm, depending on the polarisation, it reflects 45% across c and 51% along c, a contrast of 6 points.", "The absorption of a small sphere of it in water has no strong, clear peak between 0.5 and 5 eV, but rises to 50 μm² per μm³ by 5 eV. The sphere's plasmon needs ε₁ near −3.5 and a small ε₂.", "From 1.04 eV to 1.89 eV, ε₁ is negative for one polarisation and positive for another, and that is the widest of several such stretches. But to count as hyperbolic it has to be larger in size than ε₂ in both, and no such range is 0.05 eV wide. Within that stretch it comes nearest at 1.24 eV, where ε is −12 + 18i across c and 7.7 + 22i along c."]}, "run_times": {"this_property": ["r²SCAN single point with independent-particle optics (9 atoms, 468 k-points, 126 bands, k·p interpolation between the k-points): 92 s on 4 vCPUs (Intel Xeon)."]}}